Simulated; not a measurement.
{"formula": "SrCa2Zn", "space_group": "Pnma", "property": "Bader charges", "method": {"name": "r²SCAN, with Bader's analysis of the density", "program": "our DFT code", "known_error": "In our tests on over 100 crystals, our DFT code's and VASP's mean charges of an element differed by 0.01 e in the median, and by about 0.3 e at most, in perchlorates, where our DFT code's match a calculation with all the electrons."}, "notes": ["A Bader charge is not an oxidation state: in a salt it's usually smaller, and in an alloy it also counts how the atoms share the space.", "Our own script averages the atoms' charges, and gives any maximum of the density on a bond between two like atoms of a non-metal or metalloid to those atoms.", "Electrons between the atoms, as in an electride, count as an atom's unless the density has a maximum there."], "caution": "The crystal's structure or ground state is in some doubt; see the notes after the results.", "structure": {"cell": {"a": 8.222, "b": 10.552, "c": 6.869}, "sites": [["Sr", "4c", 0.032, 0.25, 0.1307], ["Ca", "8d", 0.1723, 0.0636, 0.6575], ["Zn", "4c", 0.3845, 0.25, 0.9179]], "relaxed_in": "r²SCAN", "starting_structure": "a calculated one from the Alexandria database"}, "values": {"mean_charges_e": {"Sr": 1.07, "Ca": 0.86, "Zn": -2.79}, "mean_basin_volumes_Å3": {"Sr": 28.7, "Ca": 27.7, "Zn": 65.0}}, "ground_state": {"method": "r²SCAN", "program": "our DFT code", "energy_above_hull_meV_per_atom": 23, "magnetic_order": "antiferromagnetic", "kind_of_order_is_decided_in_this_method": false}, "notes_on_the_results": {"notes": ["The remaining notes are on the crystal's structure and ground state.", "The magnetic order is undecided, since the lowest states are too close to rank with confidence. DFT often gives a metal weak moments that the real one lacks, so this one's may not be real.", "In its magnetic order, a distortion strains the crystal by up to 0.6% and shifts atoms by up to 0.04 Å, which is averaged out in the structure that is given."]}, "run_times": {"this_property": ["Our DFT code, r²SCAN single point with Bader charges (32 atoms, 90 k-points, spin-polarised): 11 min on 16 vCPUs (Intel Xeon).", "Our DFT code, r²SCAN single point with Bader charges (32 atoms, 90 k-points, spin-polarised): 45 min on 32 vCPUs (Intel Xeon).", "Together these used 27 vCPU-hours."]}}